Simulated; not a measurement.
{"formula": "Tl4Zr6CCl18", "space_group": "C2/m", "property": "relaxed structure and formation energy", "method": {"name": "r²SCAN+rVV10", "program": "our DFT code"}, "notes": ["A learned potential took the relaxation's first steps, and DFT finished it. No distortion of lower symmetry was looked for, except any that an order of spins or orbitals brings, so the crystal may be unstable against one.", "The values with spin–orbit coupling rest on a further run, with no atom moved. All the others leave it out. In our tests on six compounds, our DFT code and VASP differed by 0.01 eV per atom on average in the coupling's effect on the formation energy.", "The hull is built from a list of measured and predicted phases of these elements, in the same method. Most of those were relaxed by a learned potential and then loosely by DFT, which in a few left the potential's cell as it was.", "In our tests the cohesive energies of 22 transition metals missed by 0.4 eV per atom on average, and a compound carries its elements' errors in proportion.", "Without spin–orbit coupling, which lowers free atoms of Tl, Pb, Bi and Po, the cohesive energy is too high.", "A label such as Zr1 counts that element's sites, in the structure's order.", "Our list of phases has no other structure of this formula, so none was compared.", "The gap of a halide in r²SCAN+rVV10 is typically 25 to 35% too narrow, by our tests."], "values": {"formation_energy_eV_per_atom": -1.907, "energy_above_hull_meV_per_atom": 0, "cohesive_energy_eV_per_atom": 4.55, "band_gap_eV": 1.42, "gap_is_direct": false, "least_direct_gap_eV": 1.44, "density_g_per_cm3": 4.48, "volume_Å3_per_atom": 25.77, "magnetic_order": "none", "formation_energy_with_spin_orbit_eV_per_atom": -1.882, "band_gap_with_spin_orbit_eV": 1.42, "least_direct_gap_with_spin_orbit_eV": 1.44, "dimensions_of_bonding": 3, "is_polar": false, "nearest_neighbours_Å": {"Zr–C": 2.28, "Zr–Cl": 2.52, "Tl–Cl": 3.04}, "neighbours": {"Tl": "6 Cl at 3.04 to 3.50 Å [5 more Cl at 3.84 to 3.95 Å]", "Zr1 and Zr2": "1 C at 2.28 to 2.29 Å, 5 Cl at 2.52 to 2.63 Å and 4 Zr at 3.22 to 3.23 Å [ZrCCl₅ octahedron, angles 83 to 96°]", "C": "6 Zr (4 at 2.28 and 2 at 2.29 Å)", "Cl1": "2 Zr at 2.54 Å (79° apart) and 2 Tl at 3.47 Å", "Cl2": "1 Zr at 2.59 Å and 2 Tl at 3.04 Å", "Cl3 and Cl4": "2 Zr at 2.52 to 2.55 Å (78 to 79° apart)", "Cl5": "1 Zr at 2.63 Å and 3 Tl (1 at 3.07, 1 at 3.13 and 1 at 3.17 Å)", "Cl6": "2 Zr at 2.55 Å (79° apart) and 1 Tl at 3.50 Å"}, "lowest_mixture_of_other_formulas": [{"formula": "Zr6CCl14", "space_group": "Cmce", "share_of_atoms": 0.483, "formation_energy_eV_per_atom": -2.137, "structure_is_from": "the Materials Project"}, {"formula": "Tl2ZrCl6", "space_group": "P2_1/c", "share_of_atoms": 0.414, "formation_energy_eV_per_atom": -1.823, "structure_is_from": "Alexandria"}, {"formula": "Zr2CCl2", "space_group": "P-3m1", "share_of_atoms": 0.058, "formation_energy_eV_per_atom": -1.791, "structure_is_by_analogy": true}, {"formula": "Tl", "share_of_atoms": 0.046}], "energy_above_that_mixture_meV_per_atom": -18}, "structure": {"cell": {"a": 10.592, "b": 16.355, "c": 9.576, "beta": 115.71}, "sites": [["Tl", "8j", 0.1016, 0.3409, 0.3268], ["Zr", "4i", 0.1167, 0, 0.8466], ["Zr", "8j", 0.1478, 0.0984, 0.1528], ["C", "2a", 0, 0, 0], ["Cl", "4g", 0, 0.2184, 0], ["Cl", "4i", 0.2528, 0, 0.6783], ["Cl", "4i", 0.331, 0, 0.3378], ["Cl", "8j", 0.0345, 0.1102, 0.3357], ["Cl", "8j", 0.1845, 0.2872, 0.6688], ["Cl", "8j", 0.2068, 0.39, 0.9995]], "relaxed_in": "r²SCAN+rVV10", "before_relaxation": {"source": "a guess, made by putting other elements into another crystal's structure, and relaxing or resizing it with learned potentials", "space_group": "C2/m", "cell": {"a": 10.401, "b": 17.23, "c": 9.72, "beta": 114.63}, "sites": [["Tl", "8j", 0.109, 0.3376, 0.3243], ["Zr", "4i", 0.1288, 0, 0.8573], ["Zr", "8j", 0.1445, 0.0937, 0.1529], ["C", "2a", 0, 0, 0], ["Cl", "4g", 0, 0.209, 0], ["Cl", "4i", 0.2756, 0, 0.6962], ["Cl", "4i", 0.324, 0, 0.3364], ["Cl", "8j", 0.0183, 0.1048, 0.3256], ["Cl", "8j", 0.1869, 0.2986, 0.667], ["Cl", "8j", 0.1969, 0.3948, 0.9886]]}}, "notes_on_the_results": {"notes": ["Through its 6 Cl, Tl shares edges with 2 Tl and 2 Zr, and corners with 4 Tl (Tl–Cl–Tl 109 to 153°) and 4 Zr. Through its 1 C and 5 Cl, Zr1 shares edges with 4 Zr, and corners with 4 Tl and 1 Zr (Zr–C–Zr 180°). Through its 1 C and 5 Cl, Zr2 shares edges with 2 Tl and 4 Zr, and corners with 2 Tl and 1 Zr (Zr–C–Zr 180°).", "The formation energy is relative to hcp Tl, ω-Zr (lower in r²SCAN+rVV10 than its usual form), graphite and Cl₂ molecules.", "No moments survive from a start with parallel spins.", "The band gap is indirect, from a point near k = (0.4, 0, −0.65) to a point near k = (0.33, 1, −0.25). At their nearest, the two edges' k-points lie 0.16 Å⁻¹ apart. The least direct gap lies at a point near k = (0.41, 0.98, −0.21). Here k is in the reciprocal axes of the conventional cell."], "on_the_method": {"known_error": "On compounds with a large volume per atom in our tests, it missed measured formation enthalpies by 0.06 eV per atom and volumes by 1.7% on average. Its competing phases and elements may have used any of our builds. Put on one zero, their energies agreed within 0.13 meV per atom in nine of ten, but about one magnetic run in fifty ended in another state."}}, "run_times": {"relaxation_and_ground_state": ["The learned potential PET-MAD, first guess at the structure, which DFT may not use (29 atoms): 10 s on 4 vCPUs (AMD EPYC).", "Our DFT code, r²SCAN+rVV10 single point (29 atoms, 20 k-points, spin-polarised): 29 s on 16 vCPUs (Intel Xeon).", "Our DFT code, r²SCAN+rVV10 single point (29 atoms, 8 k-points): 51 s on 4 vCPUs (Intel Xeon).", "Our DFT code, r²SCAN+rVV10 relaxation, 2 runs (29 atoms): 15 s (20 k-points, 8 steps) and 28 s (60 k-points, 2 steps) on 16 vCPUs.", "Our DFT code, r²SCAN+rVV10 single point with band energies, 3 runs (29 atoms, 20 k-points): from 33 s (bands at 25 k-points) to 51 s (bands at 58 k-points) on 16 vCPUs (Intel Xeon), summing to 2.1 min.", "Our DFT code, r²SCAN+rVV10+SOC single point with band energies (29 atoms, 8 k-points, bands at 12 k-points): 36 s on 16 vCPUs (Intel Xeon).", "Together these used 67 vCPU-minutes."]}}